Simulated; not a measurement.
{"formula": "BaF2", "space_group": "Fm-3m", "property": "the volume at which its energy is least, and the bulk modulus", "method": {"name": "AFQMC on the volume, starting from the crystal as relaxed in r²SCAN", "program": "Our DFT code; VASP 6.6.1", "by_quantity": ["bulk modulus: AFQMC, under hydrostatic pressure; in a supercell of 6 atoms, carried to the infinite crystal by the RPA", "volume: AFQMC; in a supercell of 6 atoms, carried to the infinite crystal by the RPA"], "in_general": "Auxiliary-field quantum Monte Carlo (AFQMC), without a constraint, in a supercell of up to 168 electrons, carried to the infinite crystal by Hartree–Fock and the random-phase approximation (RPA). It takes three volumes, without vibrations. For twelve simple crystals its volumes lay 0.9% above the measurements in Goldzak et al. (2022) on average, and r²SCAN's 1.2%. Its bulk moduli missed by 2% (at most 8%), and r²SCAN's by 3%. Our DFT code does the random walk, with harder atomic datasets than a ground state's, at their own cutoff. VASP gives Hartree–Fock and the RPA. Our own scripts choose the supercells, extrapolate in the basis and the k-mesh, and add the parts.", "caveats": ["Our DFT code calculated the energy by auxiliary-field quantum Monte Carlo (AFQMC) at 17.93, 19.81 and 21.89 Å³ per atom, in a supercell of 6 atoms at one k-point, with a basis made from PBEsol's orbitals. VASP carried it to the infinite crystal by the random-phase approximation (RPA) on Hartree–Fock orbitals.", "The errors are judged from the walk's noise, and from our tests on other crystals against measurements and in larger supercells."]}, "notes": ["Our DFT code calculated the energy by auxiliary-field quantum Monte Carlo (AFQMC) at 17.93, 19.81 and 21.89 Å³ per atom, in a supercell of 6 atoms at one k-point, with a basis made from PBEsol's orbitals. VASP carried it to the infinite crystal by the random-phase approximation (RPA) on Hartree–Fock orbitals.", "The errors are judged from the walk's noise, and from our tests on other crystals against measurements and in larger supercells. The curve's shape is r²SCAN's: the volume takes only its slope from AFQMC, and the bulk modulus its curvature too."], "structure": {"cell": {"a": 6.195}, "sites": [["Ba", "4a", 0, 0, 0], ["F", "8c", 0.25, 0.25, 0.25]], "relaxed_in": "r²SCAN", "starting_structure": "a measured one from the Crystallography Open Database"}, "values": {"volume_by_AFQMC_in_Å³_per_atom": 19.73, "correction_by_AFQMC_to_the_volume_in_%": -0.4, "bulk_modulus_by_AFQMC_in_GPa": 59}, "notes_on_the_results": {"notes": ["Volume by AFQMC: 19.73 ± 0.30 Å³ per atom, with the atoms at rest, which is 0.4% smaller than r²SCAN's 19.81. That makes a = 6.187 ± 0.031 Å. The difference is no more than the error, so it doesn't settle which volume is the larger.", "Bulk modulus by AFQMC: 59 ± 6 GPa, at that volume. On the same path r²SCAN gives 61 GPa, at its own volume.", "From the smallest volume to the largest, AFQMC's energy changes by −1 meV per atom, and r²SCAN's by −7. Of AFQMC's, Hartree–Fock gives −100, the RPA's correlation 89 and the walk 9.", "Found in the same way, and set against r²SCAN's, the volume with Hartree–Fock alone is over 5% larger, and with the RPA on Hartree–Fock orbitals it is about the same."], "on_the_method": {"uncertainty_of_the_calculation": {"bulk modulus": "6.0 GPa", "volume": "0.3 Å³ per atom"}}}, "run_times": {"this_calculation": ["Our DFT code, PBEsol ground state (3 atoms, 4×4×4 k-mesh): 4 s on 4 vCPUs (Intel Xeon).", "Our DFT code, r²SCAN relaxation in a fixed cell, 3 runs (3 atoms, 9×9×9 k-mesh, 1 step): 2 to 3 s each on 4 vCPUs, summing to 7 s.", "Our DFT code, free-projection AFQMC energy with its PBEsol orbitals, 3 runs (6 atoms, 1 k-point, 44 correlated electrons, 143 orbitals): from 3.5 min (statistical error of 1.1 meV per atom) to 8.5 min (statistical error of 1.2 meV per atom) on 16 vCPUs (Intel Xeon), summing to 16 min."]}}